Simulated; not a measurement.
{"formula": "CaAgSn2Te4", "space_group": "P2/m", "property": "orbital make-up of the electronic states", "method": {"name": "r²SCAN+rVV10, with Löwdin's projections of the states", "program": "our DFT code", "known_error": "In our tests on 61 crystals, our DFT code and VASP agreed within 0.05 eV on a centre and 1 point on a share nine times in ten, but another choice of orbitals often changes a share by 10 to 60% of itself, and typically moves a centre by 0.1 eV, or by 0.3 for an early metal's d and 0.7 for a metal's p."}, "notes": ["Our DFT code projects the states on free atoms' orbitals, made orthogonal by Löwdin's method, and our own script averages over energy, so counts and shares are approximate.", "A shell's centre is the mean energy of the middle 80% of its filled states, over all its element's atoms, and its marks are the means around their 10% and 90% points. Its count includes its share of the bonds, so a formally empty shell has one too.", "Energies are from the Fermi level, and states are counted down to −12 eV, or −17 for Sn 5s, Sn 5p, Te 5s and Te 5p. A shell may have gaps between its marks, so its centre is a mean and needn't be a level. Weight in a distant band can pull a mark far out, and the centre too.", "Densities of states are of both spins, and are converged to about 5%, except beside narrow peaks and in dips. Those at the Fermi level are averaged over about 0.1 eV, so beside a steep edge they take in its tail.", "The rest of the states lies in shells that aren't named, such as most elements' outer s, or in no orbital, as between the atoms. Most metals' empty p shells aren't projected on, so their neighbours' counts and shares take in part of that weight.", "The empty d shell of Ca is projected on for the shares, and not for the counts.", "The d shell of Ca is wide enough to take in part of the neighbours' states, so its weight at the Fermi level can be too high.", "These states are calculated without spin–orbit coupling, which would split Sn 5p and Te 5p."], "structure": {"cell": {"a": 7.542, "b": 4.354, "c": 7.708, "beta": 109.47}, "sites": [["Ag", "1a", 0, 0, 0], ["Ca", "1e", 0.5, 0.5, 0], ["Sn", "1f", 0, 0.5, 0.5], ["Sn", "1g", 0.5, 0, 0.5], ["Te", "2m", 0.2477, 0, 0.7518], ["Te", "2n", 0.2416, 0.5, 0.2438]], "relaxed_in": "r²SCAN+rVV10", "starting_structure": "a calculated one from the Alexandria database"}, "values": {"filled_shells": {"Ag 4d": {"electrons_per_atom": 9.9, "centre_eV": -4.09, "lower_mark_eV": -4.6, "upper_mark_eV": -2.9}, "Sn 5s": {"electrons_per_atom": 1.8, "centre_eV": -6.16, "lower_mark_eV": -9.6, "upper_mark_eV": -0.8}, "Sn 5p": {"electrons_per_atom": 2.0, "centre_eV": null, "lower_mark_eV": null, "upper_mark_eV": -1.6}, "Te 5s": {"electrons_per_atom": 1.8, "centre_eV": -11.23, "lower_mark_eV": -11.9, "upper_mark_eV": -8.2}, "Te 5p": {"electrons_per_atom": 4.6, "centre_eV": -2.6, "lower_mark_eV": -5.3, "upper_mark_eV": -0.8}}, "states_at_the_fermi_level_per_eV_per_atom": 0.24, "mean_states_per_eV_per_atom_in_ranges_from_the_fermi_level": {"−1.5 to 0 eV": 0.49, "−0.3 to 0 eV": 0.19, "0 to 0.3 eV": 0.32, "0 to 1.5 eV": 0.11}, "shares_at_the_fermi_level_percent": {"Te 5p": 60, "Sn 5s": 21, "Ca 3d": 5, "Sn 5p": 4, "Ag 4d": 4, "Te 5s": 2, "the rest": 4}, "states_at_the_fermi_level_per_eV_per_atom_of_its_element": {"Ag 4d": 0.078, "Ca 3d": 0.092, "Sn 5s": 0.2, "Sn 5p": 0.043, "Te 5s": 0.008, "Te 5p": 0.29}}, "ground_state": {"method": "r²SCAN+rVV10", "program": "our DFT code", "energy_above_hull_meV_per_atom": 66, "magnetic_order": "none"}, "notes_on_the_results": {"notes": ["Part of Sn 5p lies far down, among the s bands, which pull its lower mark down to −11.3 eV, and can pull its centre too, which comes out at −4.13 eV, so neither is given as a value.", "Within 1.5 eV of the Fermi level the density of states, per eV and atom and averaged over about 0.1 eV, is highest (0.65) at the lower end of that range. Unaveraged, it is under 0.002, as in a gap or a very light band, from about +0.53 to +0.78 eV."]}, "run_times": {"this_property": ["Our DFT code, r²SCAN+rVV10 single point with density of states, 2 runs (8 atoms, 200 k-points, 1,350-point k-mesh for the density of states): 38 to 41 s each on 16 vCPUs (AMD EPYC).", "Of these, the runs added for the analysis of the shells (methods run: r²SCAN+rVV10) used 11 vCPU-minutes.", "Of these, the runs added for the analysis of the Fermi level (methods run: r²SCAN+rVV10) used 10 vCPU-minutes.", "A calculation may also rest on runs that weren't added for it."]}}